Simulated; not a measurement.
{"formula": "LaIrAuAl5", "space_group": "Imm2", "property": "Mössbauer parameters", "of": {"nucleus": "193Ir"}, "method": {"name": "r²SCAN", "program": "dft", "known_error": "These runs use's own PAW data, which differ from the ground state's."}, "notes": ["Spin–orbit coupling is left out, which can move the gradients at and beside Ir and Au. In our tests it moved some heavy elements' by next to nothing, and Bi's in Bi₂Se₃ by over half."], "values": {"sites": {"Ir": {"isomer_shift_mm_per_s": 1.0, "quadrupole_splitting_mm_per_s": 0.12}}}, "structure": {"cell": {"a": 4.137, "b": 7.321, "c": 9.987}, "sites": [["La", "2a", 0, 0, 0], ["Ir", "2b", 0, 0.5, 0.2397], ["Au", "2b", 0, 0.5, 0.7565], ["Al", "2b", 0, 0.5, 0.0026], ["Al", "4d", 0, 0.1806, 0.6579], ["Al", "4d", 0, 0.1964, 0.3524]], "relaxed_in": "r²SCAN", "starting_structure": "a calculated one from the Open Quantum Materials Database"}, "ground_state": {"method": "r²SCAN", "program": "dft", "energy_above_hull_meV_per_atom": 53, "magnetic_order": "none"}, "notes_on_the_results": {"notes": ["The parameters are for atoms at rest. Velocities are for the γ ray of 73 keV. The splitting has the sign of eQVzz, for the ground level's tabulated quadrupole moment Q of +751 mb (Stone, IAEA, INDC(NDS)-0833, 2021).", "At Ir, a coarser mesh of k-points changes the quadrupole splitting by 0.04 mm/s.", "So its gradient, in 10²¹ V/m², isn't given as a value: Vzz = +0.72 along b and η = 0.67.", "By Löwdin's projections in the DFT code, Ir's d orbitals hold 8.25 electrons, and dxy + dx²−y² − (dxz + dyz)/2 − dz² is +0.03, with z along the axis of Vzz. These counts move charge from anions to cations, so they compare only between sites with like neighbours, and to about 0.03 electron. A positive imbalance makes Vzz more positive, but uneven p orbitals, which aren't counted, often outweigh it.", "The isomer shift is against Ir metal, from the density at the nucleus by a straight line that is fitted to the measured shifts of 7 sites. So few sites make the known error itself unsure, and five of them are complex ions, which we calculated in salts of our own choice."]}, "run_times": {"this_property": ["r²SCAN single point with electric field gradients (8 atoms, 2,880 k-points): 4.3 min on 4 vCPUs (Intel Xeon).", "r²SCAN single point with electric field gradients on a coarser k-mesh as a check (8 atoms, 1,215 k-points): 32 s on 4 vCPUs (Intel Xeon).", "r²SCAN single point (8 atoms, 576 k-points): 15 s on 4 vCPUs (AMD EPYC).", "Together these used 20 vCPU-minutes."]}}